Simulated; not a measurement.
{"formula": "Cu6InGe", "space_group": "P-6m2", "property": "optical response and colour of a metal", "method": {"name": "r²SCAN", "program": "dft", "known_error": "In our tests on 21 metals, its reflectance near 633 nm missed the measured one by 4 percentage points in the median, but by 19 to 28 in copper, TiN and AuAl₂, and in an earlier test by 38 in VN."}, "notes": ["The spectrum is that of independent particles, without local fields or spin–orbit coupling. The free electrons' damping isn't calculated, but taken as 0.1 eV. The transitions between bands are smeared by 0.1 eV, and their lifetimes, which would smooth peaks and dips, are left out.", "A reflectance is a flat surface's at normal incidence, and the colour is that of its mirror reflection in daylight. They and ε are means over polarisations. The film is free-standing and has that mean ε, and the sunlight is AM1.5G. The sphere is far smaller than the wavelength, and a value for a range is a mean over photon energy. The dip is the lowest clear local minimum from 390 to 750 nm, and its place is only rough.", "r²SCAN puts the filled d bands of Cu too high, so any transitions from them begin too low, in a true metal by some tenths of an eV.", "The lowest plasmon is taken as the first energy at which ε₁ rises through zero with an ε₂ under 2, or under 5 if that zero is sharp. The strongest peak of energy loss can lie far higher. Over 8 eV ε₁ often grazes zero, so the plasmon can be many eV wide, and another zero could have counted. Its energy hasn't been tested against measurement."], "structure": {"cell": {"a": 5.364, "c": 4.22}, "sites": [["Cu", "3j", 0.5024, 0.4976, 0], ["Cu", "3k", 0.8237, 0.1763, 0.5], ["In", "1a", 0, 0, 0], ["Ge", "1d", "1/3", "2/3", 0.5]], "relaxed_in": "r²SCAN", "starting_structure": "a calculated one from the Alexandria database"}, "values": {"unscreened_plasma_energy_of_free_electrons_eV": 7.4, "least_unscreened_plasma_energy_over_polarisations_eV": 7.23, "polarisation_of_plasmon_and_onset": "none, as they are those of the mean ε", "lowest_plasmon_eV": 13.92, "interband_onset_eV": null, "reflectance_percent": {"450 nm": 53, "550 nm": 71, "633 nm": 72, "650 nm": 72}, "permittivity_at_633_nm": {"ε1": -15, "ε2": 16}, "dip_in_reflectance": {"wavelength_nm": 390, "reflectance_percent": 41}, "interband_ε2": {"0.5 eV": 91, "0.75 eV": 47, "1 eV": 19, "1.25 eV": 9.5, "1.5 eV": 7.2, "2 eV": 15, "3 eV": 7.7, "5 eV": 7.2}, "plasmonic_quality_−ε1/ε2_at_633_nm": 0.93, "colour_CIELAB": {"L*": 87, "a*": -4, "b*": 14, "C*": 14}, "sunlight_absorbed_by_an_opaque_piece_percent": 25, "daylight_through_a_10_nm_film_percent": 30, "width_of_hyperbolic_range_eV": 0.0, "absorption_of_a_small_sphere_in_water_um2_per_um3": {"400 to 700 nm": 23, "700 to 1350 nm": 3.7}, "mean_interband_ε2_from_800_to_2500_nm": 29}, "ground_state": {"method": "r²SCAN", "program": "dft", "energy_above_hull_meV_per_atom": 42, "magnetic_order": "none"}, "notes_on_the_results": {"notes": ["The free electrons' plasma energy is 7.40 eV (7.2 across c and 7.7 along c). The mean ε₁ first rises through zero at 3.18 eV, but with an ε₂ of 9.2 that is too damped to count as a plasmon. The lowest zero that is sharp, or has little loss, is the plasmon at 13.92 eV.", "Up to 8 eV, the mean ε₂ of the transitions between bands has local peaks of 21 at 1.8 eV and 13 at 3.5 eV. It is already over 1 at 0.3 eV, the lowest energy that is looked at, so no onset is given. A clear window, in which it stays under 1 just above the plasmon, is looked for only where the plasmon lies under 5 eV.", "Between 0.5 and 5 eV, a small sphere of it in water absorbs with its most prominent peak at 2.80 eV, where its cross-section for each volume is 41 μm² per μm³ and ε is −3.4 + 6.7i for the polarisation that absorbs most. By 5 eV that cross-section has risen further, to 73. The sphere's plasmon needs ε₁ near −3.5 and a small ε₂.", "From 3.15 eV to 3.20 eV, ε₁ is negative for one polarisation and positive for another. But to count as hyperbolic it has to be larger in size than ε₂ in both, and no such range is 0.05 eV wide. Within that stretch it comes nearest at 3.19 eV, where ε is 0.20 + 9.7i across c and −0.22 + 8.4i along c.", "The remaining notes are on the crystal's structure and ground state.", "Another structure of this formula, one from Alexandria in space group Pmm2, lies 11 meV per atom below the crystal."]}, "run_times": {"this_property": ["r²SCAN single point with independent-particle optics (8 atoms, 640 k-points, 106 bands, k·p interpolation between the k-points): 2.0 min on 4 vCPUs (Intel Xeon)."]}}